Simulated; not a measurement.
{"formula": "Ba14SrPd", "space_group": "Amm2", "property": "electric field gradients and quadrupole couplings", "method": {"name": "r²SCAN", "program": "our DFT code", "known_error": "In our tests on 74 crystals, none a known magnet or with a U, 83 quadrupole couplings lay typically 10% from the measured ones, but small ones can be far off, and in four salts with nearly degenerate d orbitals Fe's Mössbauer splittings were mostly 1.6 to 3 times too large."}, "notes": ["The gradients are for atoms at rest. Vzz is the tensor's principal value of largest size. A coupling is the size of eQVzz/h, for the isotope's tabulated quadrupole moment Q (Stone, IAEA, INDC(NDS)-0833, 2021). A site's number counts its element's sites in the structure's order.", "The gradient at Pd is what is left of large parts that cancel. In our repeats of gradients over 0.3 × 10²¹ V/m² that passed our other checks, our DFT code's and VASP's sizes differed by over a quarter at 3 of 36 sites of Pd and 12 of 55 of Pt.", "The remaining notes are on the crystal's structure and ground state.", "r²SCAN can give a metal moments that are too large, or that the real one lacks, and can choose the wrong order."], "caution": "Some of these results are doubtful; see the notes after them.", "values": {"sites": {"Ba1": {"Vzz_1e21_V_per_m2": 2.06, "asymmetry": 0.78, "Vzz_axis": "along a", "isotope": "137Ba", "quadrupole_coupling_size_MHz": 11.7, "highest_NQR_line_MHz": 6.43}, "Ba2": {"Vzz_1e21_V_per_m2": -1.61, "asymmetry": 1.0, "isotope": "137Ba", "quadrupole_coupling_size_MHz": 9.17, "highest_NQR_line_MHz": 5.29}, "Ba3": {"Vzz_1e21_V_per_m2": -3.87, "asymmetry": 0.27, "isotope": "137Ba", "quadrupole_coupling_size_MHz": 22.1, "highest_NQR_line_MHz": 11.2}, "Ba4": {"Vzz_1e21_V_per_m2": -3.21, "asymmetry": 0.3, "isotope": "137Ba", "quadrupole_coupling_size_MHz": 18.3, "highest_NQR_line_MHz": 9.3}, "Ba5": {"Vzz_1e21_V_per_m2": -2.14, "asymmetry": 0.04, "isotope": "137Ba", "quadrupole_coupling_size_MHz": 12.2, "highest_NQR_line_MHz": 6.11}, "Ba6": {"Vzz_1e21_V_per_m2": 6.56, "asymmetry": 0.27, "Vzz_axis": "along a", "isotope": "137Ba", "quadrupole_coupling_size_MHz": 37.4, "highest_NQR_line_MHz": 18.9}, "Ba7": {"Vzz_1e21_V_per_m2": 3.64, "asymmetry": 0.92, "isotope": "137Ba", "quadrupole_coupling_size_MHz": 20.7, "highest_NQR_line_MHz": 11.7}, "Sr": {"Vzz_1e21_V_per_m2": 1.31, "asymmetry": 0.24, "isotope": "87Sr", "quadrupole_coupling_size_MHz": 9.65, "highest_NQR_line_MHz": 1.6}, "Pd": {"Vzz_1e21_V_per_m2": 2.82, "asymmetry": 0.88, "isotope": "105Pd", "quadrupole_coupling_size_MHz": 45.0, "highest_NQR_line_MHz": 12.1}}}, "structure": {"cell": {"a": 12.188, "b": 11.084, "c": 14.603}, "sites": [["Ba", "2a", 0, 0, 0], ["Ba", "2a", 0, 0, 0.4745], ["Ba", "4c", 0.2275, 0, 0.2392], ["Ba", "4c", 0.2861, 0, 0.7987], ["Ba", "4d", 0, 0.2127, 0.7353], ["Ba", "4e", 0.5, 0.2265, 0.273], ["Ba", "8f", 0.3126, 0.1853, 0.5302], ["Sr", "2b", 0.5, 0, 0.0296], ["Pd", "2b", 0.5, 0, 0.6607]], "relaxed_in": "r²SCAN", "starting_structure": "a calculated one from the Alexandria database"}, "ground_state": {"method": "r²SCAN", "program": "our DFT code", "energy_above_hull_meV_per_atom": 58, "magnetic_order": "ferromagnetic", "kind_of_order_is_decided_in_this_method": false}, "notes_on_the_results": {"notes": ["At Sr and Pd, a coarser mesh of k-points may change the gradient by up to a quarter, or by 0.04 × 10²¹ V/m² where it is small.", "The gradients are those of the magnetic state, whose order, uneven filling of the orbitals or slight distortion can give a site a gradient or an asymmetry that the structure's symmetry forbids. Where it makes a site's atoms differ, the largest is given. Vzz runs from +1.91 to +2.06 at Ba1, from ±1.32 to 1.61 at Ba2, from −3.87 to −3.11 at Ba3, from −2.14 to −2.08 at Ba5 and from +3.46 to +3.64 at Ba7. An NQR line leaves out the hyperfine field of that order, which would split it.", "Where the asymmetry is near 1, Vzz's sign and axis say little.", "The remaining notes are on the crystal's structure and ground state.", "The magnetic order is undecided, since a rougher run with opposed spins, which are slight within the atomic spheres, ended near or below parallel spins and wasn't followed up.", "In its magnetic order, a distortion shifts atoms by up to 0.07 Å, which is averaged out in the structure that is given."]}, "run_times": {"this_property": ["Our DFT code, r²SCAN single point with electric field gradients, with its SCF unconverged, 4 runs (32 atoms, spin-polarised): from 31 min (30 k-points) to 45 min (64 k-points) on 16 vCPUs, summing to 2.8 h.", "Our DFT code, r²SCAN single point with electric field gradients, 2 runs (32 atoms, spin-polarised): 24 min (30 k-points) and 43 min (64 k-points) on 32 vCPUs.", "Together these used 80 vCPU-hours."]}}